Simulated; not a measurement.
{"formula": "MgIn5Ga", "space_group": "P4/mmm", "property": "optical response and colour of a metal", "method": {"name": "r²SCAN", "program": "dft", "known_error": "In our tests on 21 metals, its reflectance near 633 nm missed the measured one by 4 percentage points in the median, but by 19 to 28 in copper, TiN and AuAl₂, and in an earlier test by 38 in VN."}, "notes": ["The spectrum is that of independent particles, without local fields or spin–orbit coupling. The free electrons' damping isn't calculated, but taken as 0.1 eV. The transitions between bands are smeared by 0.1 eV, and their lifetimes, which would smooth peaks and dips, are left out.", "A reflectance is a flat surface's at normal incidence, and the colour is that of its mirror reflection in daylight. They and ε are means over polarisations. The film is free-standing and has that mean ε, and the sunlight is AM1.5G. The sphere is far smaller than the wavelength, and a value for a range is a mean over photon energy.", "The lowest plasmon is taken as the first energy at which ε₁ rises through zero with an ε₂ under 2, or under 5 if that zero is sharp. The strongest peak of energy loss can lie far higher. Over 8 eV ε₁ often grazes zero, so the plasmon can be many eV wide, and another zero could have counted. Its energy hasn't been tested against measurement."], "values": {"unscreened_plasma_energy_of_free_electrons_eV": 7.91, "least_unscreened_plasma_energy_over_polarisations_eV": 7.73, "polarisation_of_plasmon_and_onset": "none, as they are those of the mean ε", "lowest_plasmon_eV": 11.46, "interband_onset_eV": null, "reflectance_percent": {"450 nm": 86, "550 nm": 88, "633 nm": 87, "650 nm": 86}, "permittivity_at_633_nm": {"ε1": -40, "ε2": 23}, "interband_ε2": {"0.5 eV": 125, "0.75 eV": 85, "1 eV": 62, "1.25 eV": 69, "1.5 eV": 44, "2 eV": 20, "3 eV": 6.3, "5 eV": 1.3}, "plasmonic_quality_−ε1/ε2_at_633_nm": 1.8, "colour_CIELAB": {"L*": 95, "a*": -1, "b*": 1, "C*": 1}, "sunlight_absorbed_by_an_opaque_piece_percent": 14, "daylight_through_a_10_nm_film_percent": 13, "width_of_hyperbolic_range_eV": 0.0, "absorption_of_a_small_sphere_in_water_um2_per_um3": {"400 to 700 nm": 4.8, "700 to 1350 nm": 1.4}, "mean_interband_ε2_from_800_to_2500_nm": 75}, "structure": {"cell": {"a": 4.509, "c": 8.545}, "sites": [["Mg", "1a", 0, 0, 0], ["In", "1c", 0.5, 0.5, 0], ["In", "4i", 0, 0.5, 0.2788], ["Ga", "1b", 0, 0, 0.5]], "relaxed_in": "r²SCAN", "starting_structure": "a calculated one from the Alexandria database"}, "ground_state": {"method": "r²SCAN", "program": "dft", "energy_above_hull_meV_per_atom": 67, "magnetic_order": "none"}, "notes_on_the_results": {"notes": ["The free electrons' plasma energy is 7.91 eV (7.7 across c and 8.3 along c). With the transitions between bands, the lowest plasmon lies at 11.46 eV, where the mean ε₁ rises through zero and ε₂, with the free electrons' part, is 0.11.", "The mean ε₂ of the transitions between bands is already over 1 at 0.3 eV, the lowest energy that is looked at, so no onset is given. A clear window, in which it stays under 1 just above the plasmon, is looked for only where the plasmon lies under 5 eV.", "At 633 nm, depending on the polarisation, it reflects 84% across c and 91% along c, a contrast of 6 points by the unrounded values.", "The absorption of a small sphere of it in water has no strong, clear peak between 0.5 and 5 eV, but rises to 92 μm² per μm³ by 5 eV. The sphere's plasmon needs ε₁ near −3.5 and a small ε₂."]}, "run_times": {"this_property": ["r²SCAN single point with independent-particle optics (7 atoms, 384 k-points, 192-point k-mesh for the optics, 95 bands, k·p interpolation between the k-points): 51 s on 4 vCPUs (AMD EPYC)."]}}